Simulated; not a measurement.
{"formula": "Na3Tl3CoO8", "space_group": "R-3m", "property": "band gap", "method": {"name": "HSE06, without phonons or spin–orbit coupling, but for the values that name the coupling", "program": "dft", "known_error": "In our tests on 44 magnetic insulators of 3d metals, HSE06 missed the measured gap, mostly an edge of absorption, by 0.7 eV on average, and was usually too wide."}, "notes": ["The least direct gap is taken within one spin.", "HSE06 can hold up moments and open a false gap in a compound that is really a metal, as many with one d electron or a mixed valence are.", "That is with the moments along c, and is only an estimate, since a magnet's band edges may be other states in the two methods.", "The remaining notes are on the crystal's structure and ground state.", "r²SCAN can choose the wrong magnetic order, or give one to a crystal that really has none."], "caution": "The crystal's structure or ground state is in some doubt; see the notes after the results.", "structure": {"cell": {"a": 6.53, "c": 16.323}, "sites": [["Na", "9d", 0.5, 0, 0.5], ["Tl", "9e", 0.5, 0, 0], ["Co", "3a", 0, 0, 0], ["O", "6c", 0, 0, 0.2566], ["O", "18h", 0.1403, 0.8597, 0.065]], "relaxed_in": "r²SCAN", "starting_structure": "a calculated one from the Alexandria database"}, "values": {"band_gap_eV": 1.83, "gap_type": "between opposite spins", "valence_top_at": "Γ", "conduction_bottom_at": "Γ", "least_direct_gap_eV": 1.87, "least_direct_gap_at": "Γ", "band_gap_with_spin_orbit_eV": 1.81}, "ground_state": {"method": "r²SCAN", "program": "dft", "energy_above_hull_meV_per_atom": 56, "band_gap_eV": 0.44, "band_gap_with_spin_orbit_eV": 0.42, "magnetic_order": "ferromagnetic", "kind_of_order_is_decided_in_this_method": false}, "notes_on_the_results": {"notes": ["The valence top is in the majority spin, and the conduction bottom in the other.", "The gap with spin–orbit coupling is HSE06's, less the 0.02 eV that the coupling takes from the gap in r²SCAN on this structure.", "The coupling changes the ground state's gap by at most a third, and on average narrows its direct gaps by under a third of the least one, so the bands are taken not to be inverted by it.", "The remaining notes are on the crystal's structure and ground state.", "The magnetic order is undecided, since the lowest states are too close to rank with confidence."]}, "run_times": {"this_property": ["HSE06 single point with band energies (15 atoms, 50 k-points, bands at 2 k-points, spin-polarised): 41 s on 16 vCPUs (Intel Xeon)."]}}